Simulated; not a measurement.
{"fragment": "CH3C(CH)(CH3)NH2", "formula": "C4H9N", "face": "Ni(111)", "about": "Part of a network of reactions for the thermal atomic layer deposition of Ni on itself. The slab was cut from the crystal at rev-vdW-DF2's lattice (a = 3.497 Å), and is 6.1 Å thick, with its lowest 50% of atoms held. It's a magnet in rev-vdW-DF2, with up to 0.7 μB on an atom, and the learned potentials that proposed its structures take no spin. In rev-vdW-DF2's tests of this slab with Cl, CO and an adatom, a finer k-mesh than the energies' moved an energy of adsorption by up to 0.01 eV (0.8%), a wider cell (where the site was the same) by 0.007 eV (0.4%), and more held layers by 0.01 eV (0.6%), where the percentages are of those energies' mean size. r²SCAN+rVV10 makes the clean slab a stronger magnet than rev-vdW-DF2 does (0.81 μB an atom against 0.65), and can stand apart on it: counted from CH₄ and H₂, it puts a C atom 0.48 eV higher, against at most 0.13 on the pure metals without spin.", "method": "Plane-wave PAW DFT. rev-vdW-DF2 made the structures and vibrations, from starts that learned potentials proposed, and r²SCAN+rVV10, optB88-vdW and RPBE are single points on those structures. optB88-vdW is close kin to rev-vdW-DF2, so their agreement shows little, and RPBE has no dispersion, so it binds large fragments too weakly. A star marks what is adsorbed. Each fragment is alone in its cell on a clean face, where a film that grows is crowded and rough. Energies are electronic, with no zero-point energy unless they say so. The slab is Ni64, with its lowest 32 atoms held, in a cell of 0.85 nm² by 22.5 Å, with a dipole correction. Its k-mesh is 2×2 shifted for structures and 3×3 shifted for energies, which are extrapolated from a Gaussian smearing of 0.2 eV. Each energy had a search for lower electronic states. rev-vdW-DF2's also tested for a magnet, and the other methods have spin only where it found one. Free molecules and solids were relaxed in rev-vdW-DF2 too, in cells and meshes of their own, and each method has one cutoff for them and the slab. Atoms count as bonded within 1.22 times the sum of their covalent radii plus 0.1 Å, and hollows of different stacking aren't told apart. Wavenumbers are with the slab held still, so by the reduced mass the stretch of a bond to one of its atoms is too low, by up to about half where that atom is much the lighter.", "search": "The learned potential PET-MAD relaxed 112 starts, which were made by docking it at random sites. It then tried 96 changes to the lowest. Another learned potential relaxed 144 more starts. DFT relaxed 3 of the proposed structures.", "known_errors": ["Against 9 binding energies of H, O and small molecules on Ru, Rh and Ir, derived from measurements, the mean absolute error was 0.33 eV (29% of the mean size) in rev-vdW-DF2, 0.49 (43%) in r²SCAN+rVV10, 0.33 (29%) in optB88-vdW and 0.29 (25%) in RPBE. In rev-vdW-DF2, all of them were too strong. RPBE's error is mostly that of NH₃ and two alkanes, which it binds too weakly or not at all. In rev-vdW-DF2, 7 differences between them of over 0.2 eV (0.61 on average) were 25% off, and 100% had the right sign. So rev-vdW-DF2 missed our pass mark (0.2 eV and 25%, with differences under 50% off and 85% right in sign). Trends between faces are barely tested. No measured case had a halogen, a precursor or a large ligand, or was on Mo or a compound.", "A random 75 early fragments were searched again, about three times as hard and from another seed. In rev-vdW-DF2 that found a state over 0.1 eV lower (3% of a mean formation energy) in 6 of them, by at most 0.8 eV. The larger ones among them had had about 50 to 65 starts on PET-MAD, where later ones have 112."], "first_starts_that_became_something_else_on_PET-MAD": {"CH3C(C)(CH3)NH2* + H*": 12, "cyclo[C(CH3)(NH2)CH2CH2]*": 2, "cyclo[C(CH3)2CHNH2]*": 1}, "formation_energy_eV": {"reaction": "4 CH4(g) + NH3(g) → CH3C(CH)(CH3)NH2* + 5 H2(g)", "rev-vdW-DF2": 2.31, "r²SCAN+rVV10": 2.59, "optB88-vdW": 2.33, "RPBE": 4.32, "range": "2.01 eV, 70% of their mean size (0.28 eV without RPBE)", "signs": "agree"}, "in_rev-vdW-DF2": {"bonded": "C to 3 Ni; H to 1 Ni; N to 1 Ni", "bonds_to_the_slab_Å": {"C1–Ni(s)": [1.91, 1.91, 2.08], "H2–Ni(s)": [1.81], "N12–Ni(s)": [2.01]}, "own_bonds_Å": {"C1–H2": 1.15, "C1–C3": 1.53, "C3–C4": 1.54, "C3–C8": 1.54, "C3–N12": 1.52}, "bader_charge_e": -0.26, "bader_charges_e": {"C1": -0.4, "C3": 0.32, "C4": 0.01, "C8": 0.01, "N12": -0.96}, "work_function_eV": {"clean": 5.33, "with_it": 3.92}, "d_band_centre_of_the_bonded_atoms_when_clean_eV": -1.46, "moment_of_the_cell_μB": {"clean": 41.45, "with_it": 40.24}, "largest_move_of_a_slab_atom_Å": 0.15, "wavenumbers_cm-1": "58 88 102 217 228 251 258 314 372 400 454 525 537 574 663 749 875 910 911 983 1009 1032 1125 1173 1247 1297 1341 1363 1421 1431 1439 1449 1564 2410 2924 2927 2993 2995 3012 3016 3330 3400", "poses_and_their_eV_above_it_on_the_structures_mesh": [["C to 3 Ni; H to 1 Ni; N to 1 Ni", 0.0], ["C to 3 Ni; N to 1 Ni", 0.05]], "structure_Å": "C1 0.00 0.00 1.37; H2 0.01 -1.07 1.81; C3 0.00 0.92 2.60; C4 1.26 0.68 3.44; H5 1.32 -0.38 3.74; H6 1.23 1.29 4.35; H7 2.16 0.92 2.86; C8 -1.27 0.67 3.44; H9 -1.33 -0.39 3.73; H10 -1.25 1.29 4.35; H11 -2.17 0.91 2.85; N12 -0.01 2.36 2.14; H13 0.82 2.85 2.51; H14 -0.83 2.85 2.51; Ni(s) -0.01 -1.63 0.09; Ni(s) -1.27 0.50 0.02; Ni(s) 1.26 0.50 0.02; Ni(s) -0.01 2.67 0.15"}, "run_times": ["a search for a fragment's poses with the learned potential PET-MAD (78 atoms): 685 s on 16 vCPUs (Intel Xeon).", "relaxations with a learned potential, and not DFT (78 atoms): 20 s on one shared H100.", "rev-vdW-DF2 relaxation of a slab, 4 runs (64 to 78 atoms): 78 to 674 s each on 16 vCPUs (AMD EPYC, Intel Xeon).", "rev-vdW-DF2 single point on a slab, with a search for lower electronic states, 3 runs (64 to 78 atoms): 145 to 240 s each on 16 vCPUs (AMD EPYC, Intel Xeon).", "r²SCAN+rVV10 single point on a slab, with a search for lower electronic states, 2 runs (64 to 78 atoms): 550 to 890 s each on 16 vCPUs (AMD EPYC, Intel Xeon).", "optB88-vdW single point on a slab, with a search for lower electronic states, 2 runs (64 to 78 atoms): 158 to 186 s each on 16 vCPUs (AMD EPYC).", "RPBE single point on a slab, with a search for lower electronic states, 2 runs (64 to 78 atoms): 188 to 316 s each on 16 vCPUs (AMD EPYC, Intel Xeon).", "rev-vdW-DF2 force constants of an adsorbate by finite differences in the DFT code, 3 runs (78 atoms): 818 to 1,526 s each on 16 vCPUs (Intel Xeon)."]}